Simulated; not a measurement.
{"fragment": "NbHCp", "formula": "NbC5H6", "abbreviations": {"Cp": "cyclopentadienyl, C5H5"}, "face": "NbSi₂(10-12)", "about": "Part of a network of reactions for the thermal atomic layer deposition of NbSi2 on itself. The slab was cut from the crystal at rev-vdW-DF2's lattice (a = 4.810, c = 6.607 Å), and is 7.6 Å thick, with its lowest 52% of atoms held and Si outermost. In rev-vdW-DF2 it had the lowest surface energy, by only 1 to 3%, of 24 endings of 6 low-index faces that aren't polar, each in its smallest cell, at chemical potentials midway between those of the film's equilibria with its two neighbouring solids. In rev-vdW-DF2's tests of this slab with Cl, CO and an adatom, a finer k-mesh than the energies' moved an energy of adsorption by up to 0.006 eV (0.5%), a wider cell (where the site was the same) by 0.01 eV (1.0%), and more held layers by 0.03 eV (2.5%), where the percentages are of those energies' mean size.", "method": "Plane-wave PAW DFT. rev-vdW-DF2 made the structures and vibrations, from starts that learned potentials proposed, and r²SCAN+rVV10, optB88-vdW and RPBE are single points on those structures. optB88-vdW is close kin to rev-vdW-DF2, so their agreement shows little, and RPBE has no dispersion, so it binds large fragments too weakly. A star marks what is adsorbed. Each fragment is alone in its cell on a clean face, where a film that grows is crowded and rough. Energies are electronic, with no zero-point energy unless they say so. The slab is Nb27Si60, with its lowest 45 atoms held, in a cell of 1.53 nm² by 25 Å, with a dipole correction. Its k-mesh is 2×2 shifted for structures and 3×3 shifted for energies, which are extrapolated from a Gaussian smearing of 0.2 eV. Each energy had a search for lower electronic states. rev-vdW-DF2's also tested for a magnet, and the other methods have spin only where it found one. Free molecules and solids were relaxed in rev-vdW-DF2 too, in cells and meshes of their own, and each method has one cutoff for them and the slab. Atoms count as bonded within 1.22 times the sum of their covalent radii plus 0.1 Å, and hollows of different stacking aren't told apart. Wavenumbers are with the slab held still, so by the reduced mass the stretch of a bond to one of its atoms is too low, by up to about half where that atom is much the lighter.", "search": "The learned potential PET-MAD relaxed 112 starts, which were made by docking it at random sites. It then tried 96 changes to the lowest. Another learned potential relaxed 144 more starts. DFT relaxed 5 of the proposed structures.", "known_errors": ["Against 9 binding energies of H, O and small molecules on Ru, Rh and Ir, derived from measurements, the mean absolute error was 0.33 eV (29% of the mean size) in rev-vdW-DF2, 0.49 (43%) in r²SCAN+rVV10, 0.33 (29%) in optB88-vdW and 0.29 (25%) in RPBE. In rev-vdW-DF2, all of them were too strong. RPBE's error is mostly that of NH₃ and two alkanes, which it binds too weakly or not at all. In rev-vdW-DF2, 7 differences between them of over 0.2 eV (0.61 on average) were 25% off, and 100% had the right sign. So rev-vdW-DF2 missed our pass mark (0.2 eV and 25%, with differences under 50% off and 85% right in sign). Trends between faces are barely tested. No measured case had a halogen, a precursor or a large ligand, or was on Mo or a compound.", "In all 26 whole reactions that were checked against tabulated enthalpies (of metal halides, carbonyls and RuO₄), all four methods put the way from the gaseous precursor to the film too far uphill, by a mean 1.6 to 1.9 eV a molecule (47% to 57% of the mean size). Their spread doesn't show this error, and how it's shared among the steps is unknown.", "A random 75 early fragments were searched again, about three times as hard and from another seed. In rev-vdW-DF2 that found a state over 0.1 eV lower (3% of a mean formation energy) in 6 of them, by at most 0.8 eV. The larger ones among them had had about 50 to 65 starts on PET-MAD, where later ones have 112."], "first_starts_that_became_something_else_on_PET-MAD": {"NbH2(cyclo[CCHCHCHCH])*": 2, "Nb(CpH)*": 1}, "formation_energy_eV": {"reaction": "Nb(solid) + 5 CH4(g) → NbH(Cp)* + 7 H2(g)", "rev-vdW-DF2": 2.88, "r²SCAN+rVV10": 3.26, "optB88-vdW": 2.93, "RPBE": 4.16, "range": "1.28 eV, 39% of their mean size (0.38 eV without RPBE)", "signs": "agree"}, "in_rev-vdW-DF2": {"bonded": "Nb to 2 Nb and 4 Si; H to 1 Nb", "bonds_to_the_slab_Å": {"Nb1–Si(s)": [2.56, 2.6, 2.67, 2.88], "Nb1–Nb(s)": [2.89, 3.59], "H12–Nb(s)": [1.97]}, "own_bonds_Å": {"Nb1–C2": 2.41, "Nb1–C4": 2.39, "C2–C4": 1.43, "Nb1–C6": 2.41, "C4–C6": 1.43, "Nb1–C8": 2.44, "C6–C8": 1.43, "Nb1–C10": 2.45, "C2–C10": 1.42, "C8–C10": 1.43, "Nb1–H12": 1.86}, "bader_charge_e": 0.41, "bader_charges_e": {"Nb1": 1.18, "C2": -0.14, "C4": -0.13, "C6": -0.14, "C8": -0.14, "C10": -0.14}, "work_function_eV": {"clean": 4.98, "with_it": 4.28}, "d_band_centre_of_the_bonded_atoms_when_clean_eV": 0.64, "largest_move_of_a_slab_atom_Å": 0.28, "wavenumbers_cm-1": "55 66 73 126 153 187 324 335 349 580 591 597 785 798 805 820 824 879 886 996 1002 1050 1053 1105 1212 1248 1346 1349 1376 1412 1415 3133 3140 3148 3154 3161", "poses_and_their_eV_above_it_on_the_structures_mesh": [["Nb to 2 Nb and 4 Si; H to 1 Nb", 0.0], ["Nb to 3 Nb and 3 Si; H to 2 Nb", 0.12], ["Nb to 2 Nb and 3 Si; H to 1 Nb", 0.49]], "structure_Å": "Nb1 0.00 0.00 1.07; C2 -0.96 0.02 3.28; H3 -1.87 0.57 3.48; C4 0.37 0.54 3.37; H5 0.64 1.55 3.64; C6 1.28 -0.51 3.04; H7 2.36 -0.45 3.05; C8 0.51 -1.68 2.76; H9 0.91 -2.66 2.50; C10 -0.87 -1.35 2.92; H11 -1.71 -2.02 2.78; H12 0.32 1.83 1.20; Si(s) -0.40 -0.33 -1.55; Nb(s) 0.39 2.24 -0.73; Nb(s) -2.82 -1.33 -0.71; Si(s) 1.42 -1.87 -0.59; Si(s) 2.28 0.47 -0.08; Si(s) -2.09 1.09 0.05"}, "run_times": ["a search for a fragment's poses with the learned potential PET-MAD (99 atoms): 1,203 s on 16 vCPUs (Intel Xeon).", "relaxations with a learned potential, and not DFT (99 atoms): 23 s on one shared H100.", "rev-vdW-DF2 relaxation of a slab, 6 runs (87 to 99 atoms): 33 to 750 s each on 16 vCPUs (AMD EPYC, Intel Xeon).", "rev-vdW-DF2 single point on a slab, with a search for lower electronic states, 3 runs (87 to 99 atoms): 16 to 386 s each on 16 vCPUs (AMD EPYC, Intel Xeon).", "r²SCAN+rVV10 single point on a slab, with a search for lower electronic states, 2 runs (87 to 99 atoms): 89 to 129 s each on 16 vCPUs (AMD EPYC).", "optB88-vdW single point on a slab, with a search for lower electronic states, 2 runs (87 to 99 atoms): 48 to 154 s each on 16 vCPUs (AMD EPYC, Intel Xeon).", "RPBE single point on a slab, with a search for lower electronic states, 2 runs (87 to 99 atoms): 24 to 51 s each on 16 vCPUs (AMD EPYC).", "rev-vdW-DF2 force constants of an adsorbate by finite differences in the DFT code, 2 runs (99 atoms): 1,074 to 2,918 s each on 16 vCPUs (Intel Xeon)."]}